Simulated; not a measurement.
{"formula": "TiFeIrIn", "space_group": "F-43m", "property": "surface energy and work function", "of": {"face": "(1 0 0)", "terminations": ["FeIr, with TiIn at 1.55 Å beneath it as cut", "TiIn, with FeIr at 1.55 Å beneath it as cut"]}, "method": {"name": "r²SCAN on a slab", "program": "dft", "known_error": "In our r²SCAN tests on four faces of Fe and Ni, work functions were 0.25 to 1.0 eV too low, and Fe's mean surface energy matched measurement; other magnets' are untested."}, "notes": ["The slab was started in the crystal's magnetic order, and no other was tried at the face.", "The surface stress is rough: in our test on one face of a metal, it went from 0.8 to 1.9 N/m with the mesh and the thickness.", "The moments are sizes, for each element's outermost atoms, however deep those lie. Each is within a sphere whose radius is about 0.4 of its atom's shortest bond, so a change in that bond at the face changes the value by that alone.", "The cut breaks 10.1 Fe–In (2.71 Å), 10.1 Fe–Ir (3.11 Å), 10.1 Ir–In (2.71 Å), 10.1 Ti–Fe (2.71 Å), 10.1 Ti–In (3.11 Å) and 10.1 Ti–Ir (2.71 Å) bonds per nm², for the two new faces together.", "The slab's two sides differ, so its energy and stress are their means, and any pair of numbers is in the order of the terminations.", "The slab is bare and stoichiometric. A learned potential (PET-OMat) chose its cut and starting positions, from which r²SCAN relaxed it, with its middle held. A reconstruction may have been missed, and no other thickness was tried.", "The values leave out spin–orbit coupling.", "The remaining notes are on the crystal's structure and ground state.", "r²SCAN puts the magnetic metals Cr, Fe and Co too low in energy beside many of their compounds, so one that has been made can seem unstable, most of all where that element is among its competing phases.", "r²SCAN can give a metal moments that are too large, or that the real one lacks, and can choose the wrong order."], "caution": "Some of these results are doubtful; see the notes after them.", "structure": {"cell": {"a": 6.259}, "sites": [["Ti", "4a", 0, 0, 0], ["Fe", "4c", 0.25, 0.25, 0.25], ["Ir", "4d", 0.75, 0.75, 0.75], ["In", "4b", 0.5, 0.5, 0.5]], "relaxed_in": "r²SCAN", "starting_structure": "a calculated one from the Open Quantum Materials Database", "slab": {"atoms": 64, "thickness_A": 12.4, "surface_cell": {"a": 6.28, "b": 12.56, "gamma": 90.0}}}, "values": {"mean_surface_energy_J_per_m2": 2.02, "work_function_eV": [4.56, 3.91], "mean_tensile_surface_stress_averaged_over_directions_N_per_m": 2.8, "outer_atoms_move_out_from_slab_middle_A": [{"Fe": {"least": 0.21, "greatest": 0.63}, "Ir": {"least": -0.15, "greatest": 0.7}}, {"Ti": -0.18, "In": 0.15}], "moment_within_spheres_of_topmost_atoms_μB": [{"Fe": {"least": 2.95, "greatest": 3.27}}, {"Fe": 2.33}], "their_moment_within_spheres_in_the_crystal_μB": [{"Fe": 2.57}, {"Fe": 2.57}]}, "ground_state": {"method": "r²SCAN", "program": "dft", "energy_above_hull_meV_per_atom": 132, "magnetic_order": "antiferromagnetic"}, "notes_on_the_results": {"notes": ["Relaxing forms new Ir–Ir bonds of 2.48 Å, and doubles the face's cell.", "It moves Fe atoms by up to 3.2 Å, so the values are of a face that has rearranged, and may no longer end as it was cut.", "The remaining notes are on the crystal's structure and ground state.", "In its magnetic order, a distortion strains the crystal by up to 0.7%, which is averaged out in the structure that is given."]}, "run_times": {"this_property": ["The learned potential PET-OMat, first guess at the structure, which DFT may not use (16 atoms): 8 s on 4 vCPUs (AMD EPYC).", "The learned potential PET-OMat, screening and relaxations of candidate slabs, 3 runs (at most 96 atoms): from 74 s (1 face) to 2.4 min (7 faces) on 16 vCPUs (AMD EPYC), summing to 5.5 min.", "r²SCAN relaxation in a fixed cell, 4 runs (spin-polarised, cell with vacuum): from 5.8 min (48 atoms, 25 k-points, 6 steps) to 23 min (48 atoms, 25 k-points, 10 steps) on 16 vCPUs (Intel Xeon), summing to 56 min.", "r²SCAN single point, 7 runs (spin-polarised): from 4.3 min (48 atoms, 64 k-points, cell with vacuum) to 15 min (64 atoms, 45 k-points, cell with vacuum) on 16 vCPUs (Intel Xeon), summing to 61 min.", "Together these used 33 vCPU-hours.", "These runs were for 4 cuts of its faces together."]}}